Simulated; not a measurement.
{"formula": "Sr6Ge2N", "space_group": "P2_1/c", "property": "orbital make-up of the electronic states", "method": {"name": "r²SCAN, with Löwdin's projections of the states", "program": "our DFT code", "known_error": "In our tests on 61 crystals, our DFT code and VASP agreed within 0.05 eV on a centre and 1 point on a share nine times in ten, but another choice of orbitals often changes a share by 10 to 60% of itself, and typically moves a centre by 0.1 eV, or by 0.3 for an early metal's d and 0.7 for a metal's p."}, "notes": ["Our DFT code projects the states on free atoms' orbitals, made orthogonal by Löwdin's method, and our own script averages over energy, so counts and shares are approximate.", "A shell's centre is the mean energy of the middle 80% of its filled states, over all its element's atoms, and its marks are the means around their 10% and 90% points. Its count includes its share of the bonds, so a formally empty shell has one too.", "What a shell has below the lowest energy that is counted, as in the 2s bands of N, O and F, is left out, so its count can be short.", "Energies are from the valence-band top, and states are counted down to −12 eV, or −17 for Ge 4s. A shell may have gaps between its marks, so its centre is a mean and needn't be a level. Weight in a distant band can pull a mark far out, and the centre too.", "The shares of the highest filled and the lowest empty state are means over any states that are degenerate with them. Those within 0.3 eV can differ, since a flatter band nearby can outweigh that state.", "The rest of the states lies in shells that aren't named, such as most elements' outer s, or in no orbital, as between the atoms. Most metals' empty p shells aren't projected on, so their neighbours' counts and shares take in part of that weight.", "The empty d shell of Sr is projected on for the shares, and not for the counts.", "The d shell of Sr is wide enough to take in part of the neighbours' states, so its weight in the filled states can be too high.", "The remaining notes are on the crystal's structure and ground state.", "r²SCAN can choose the wrong magnetic order, or give one to a crystal that really has none."], "values": {"filled_shells": {"Ge 4s": {"electrons_per_atom": 1.7, "centre_eV": -7.01, "lower_mark_eV": -7.2, "upper_mark_eV": -6.2}, "Ge 4p": {"electrons_per_atom": 4.3, "centre_eV": -0.67, "lower_mark_eV": -1.7, "upper_mark_eV": -0.2}, "N 2p": {"electrons_per_atom": 4.9, "centre_eV": -1.68, "lower_mark_eV": -2.1, "upper_mark_eV": -0.8}}, "shares_within_0.3_eV_of_the_valence_band_top_percent": {"Ge 4p": 50, "Sr 4d": 40, "N 2p": 2, "the rest": 7}, "shares_within_0.3_eV_of_the_conduction_band_bottom_percent": {"Sr 4d": 56, "Ge 4p": 8, "N 2p": 3, "Ge 4s": 2, "the rest": 31}, "shares_of_the_highest_filled_state_percent": {"Sr 4d": 49, "Ge 4p": 37, "N 2p": 2, "the rest": 11}, "shares_of_the_lowest_empty_state_percent": {"Sr 4d": 48, "Ge 4p": 13, "Ge 4s": 5, "N 2p": 2, "the rest": 32}}, "structure": {"cell": {"a": 7.263, "b": 7.718, "c": 12.632, "beta": 124.73}, "sites": [["Sr", "4e", 0.1448, 0.0271, 0.237], ["Sr", "4e", 0.2252, 0.7124, 0.0483], ["Sr", "4e", 0.3383, 0.1784, 0.049], ["Ge", "4e", 0.268, 0.0693, 0.7486], ["N", "2a", 0, 0, 0]], "relaxed_in": "r²SCAN", "starting_structure": "a calculated one from the Alexandria database"}, "ground_state": {"method": "r²SCAN", "program": "our DFT code", "energy_above_hull_meV_per_atom": 0, "magnetic_order": "antiferromagnetic"}, "notes_on_the_results": {"notes": ["The remaining notes are on the crystal's structure and ground state.", "Each spin is spread over several atoms or lies between them. The spin density's absolute value adds up to 0.94 μB per formula unit, and the moments within atomic spheres, without their signs, to 0.10. The state that counts as parallel spins has a net moment of 1.00 μB per formula unit.", "Another opposed order of its spins, which wasn't relaxed, may lie as low, and would have somewhat different moments and bands."]}, "run_times": {"this_property": ["Our DFT code, r²SCAN single point with density of states, 2 runs (36 atoms, 36 k-points, 175-point k-mesh for the density of states, spin-polarised): 7.5 to 12 min each on 16 vCPUs (Intel Xeon).", "Of these, the runs added for the analysis of the shells (methods run: r²SCAN) used 2.0 vCPU-hours.", "A calculation may also rest on runs that weren't added for it."]}}